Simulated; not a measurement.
{"formula": "GeTe", "space_group": "R-3m", "property": "surface energy and work function", "of": {"face": "(0 0 0 1)", "termination": "Te, with Ge at 1.48 Å beneath it as cut"}, "method": {"name": "r²SCAN+rVV10 on a slab", "program": "dft", "known_error": "In our r²SCAN tests, work functions were 0.2 eV too low on average and up to 0.7 (37 faces of 16 crystals), and five elements' mean surface energies within 21% of measurement; compounds' are untested."}, "notes": ["The surface stress is rough: in our test on one face of a metal, it went from 0.8 to 1.9 N/m with the mesh and the thickness.", "Layers, chains or molecules can stay where the learned potential left them, with forces under the limit, so the outer atoms' moves are unsure.", "The cut breaks no bond between nearest neighbours.", "The slab is bare and stoichiometric. A learned potential (PET-OMat) chose its cut and starting positions, from which r²SCAN+rVV10 relaxed it. A reconstruction may have been missed, and no other thickness was tried.", "The values leave out spin–orbit coupling."], "caution": "Some of these results are doubtful; see the notes after them.", "values": {"surface_energy_J_per_m2": 0.15, "cleavage_energy_meV_per_A2": 18.7, "work_function_eV": null, "tensile_surface_stress_averaged_over_directions_N_per_m": 0.0, "outer_atoms_move_out_from_slab_middle_A": {"Te": 0.0}}, "structure": {"cell": {"a": 4.002, "c": 24.623}, "sites": [["Ge", "6c", 0, 0, 0.204], ["Te", "6c", 0, 0, 0.4024]], "relaxed_in": "r²SCAN+rVV10", "starting_structure": "a calculated one from the Alexandria database", "slab": {"atoms": 8, "thickness_A": 16.4, "surface_cell": {"a": 4.0, "b": 4.0, "gamma": 120.0}}}, "ground_state": {"method": "r²SCAN+rVV10", "program": "dft", "energy_above_hull_meV_per_atom": 0, "magnetic_order": "none"}, "notes_on_the_results": {"notes": ["The crystal has next to no gap, but the slab has one of 0.21 eV, and its Fermi level is taken at the middle of that. So its levels are unreliable, and aren't given as values."]}, "run_times": {"this_property": ["The learned potential PET-OMat, first guess at the structure, which DFT may not use (4 atoms): 9 s on 4 vCPUs (AMD EPYC).", "The learned potential PET-OMat, screening and relaxations of candidate slabs (at most 112 atoms, 13 faces): 82 s on 16 vCPUs (AMD EPYC).", "r²SCAN+rVV10 relaxation in a fixed cell (8 atoms, 81 k-points, cell with vacuum, 2 steps): 6 s on 16 vCPUs (Intel Xeon).", "r²SCAN+rVV10 single point, 2 runs: 20 s (8 atoms, 196 k-points, cell with vacuum) and 36 s (4 atoms, 1,568 k-points) on 4 vCPUs (Intel Xeon).", "r²SCAN+rVV10 single point with band energies (8 atoms, 196 k-points, bands at 16 k-points, cell with vacuum): 26 s on 4 vCPUs (Intel Xeon).", "Together these used 30 vCPU-minutes."]}}